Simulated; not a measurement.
{"formula": "La4Ni3FeO12", "space_group": "P-1", "property": "Bader charges", "method": {"name": "r²SCAN+U (U = 2.4 eV on Ni and 2.5 eV on Fe), with Bader's analysis of the density", "program": "our DFT code", "known_error": "In our tests on over 100 crystals, our DFT code's and VASP's mean charges of an element differed by 0.01 e in the median, and by about 0.3 e at most, in perchlorates, where our DFT code's match a calculation with all the electrons."}, "notes": ["A Bader charge is not an oxidation state: in a salt it's usually smaller, and in an alloy it also counts how the atoms share the space.", "Our own script averages the atoms' charges, and gives any maximum of the density on a bond between two like atoms of a non-metal or metalloid to those atoms.", "Electrons between the atoms, as in an electride, count as an atom's unless the density has a maximum there.", "The remaining notes are on the crystal's structure and ground state.", "r²SCAN+U can choose the wrong magnetic order, or give one to a crystal that really has none."], "caution": "The crystal's structure or ground state is in some doubt; see the notes after the results.", "values": {"mean_charges_e": {"La": 2.16, "Ni": 1.42, "Fe": 1.94, "O": -1.24}, "mean_basin_volumes_Å3": {"La": 17.1, "Ni": 7.3, "Fe": 6.7, "O": 11.2}}, "structure": {"cell": {"a": 5.428, "b": 5.506, "c": 7.743, "alpha": 90, "beta": 88.83, "gamma": 90}, "sites": [["La", "2i", 0.002, 0.4994, 0.2453], ["La", "2i", 0.4982, 1, 0.7546], ["Ni", "1a", 0, 0, 0], ["Ni", "1b", 0, 0, 0.5], ["Ni", "1e", 0.5, 0.5, 0], ["Fe", "1h", 0.5, 0.5, 0.5], ["O", "2i", 0.0005, 0.9423, 0.7527], ["O", "2i", 0.2223, 0.717, 0.4733], ["O", "2i", 0.2211, 0.2767, 0.9717], ["O", "2i", 0.2776, 0.7795, 0.0277], ["O", "2i", 0.282, 0.223, 0.5278], ["O", "2i", 0.4988, 0.554, 0.7493]], "relaxed_in": "r²SCAN+U (U = 2.4 eV on Ni and 2.5 eV on Fe)", "starting_structure": "a calculated one from the Materials Project"}, "ground_state": {"method": "r²SCAN+U", "program": "our DFT code", "energy_above_hull_meV_per_atom": 2, "magnetic_order": "ferromagnetic"}, "notes_on_the_results": {"notes": ["The remaining notes are on the crystal's structure and ground state.", "The crystal comes out as a metal with its U, which suits insulators: a U favours moments, and an order of charges or orbitals that would open a gap can be missed."]}, "run_times": {"this_property": ["Our DFT code, r²SCAN+U single point with Bader charges (20 atoms, 392 k-points, spin-polarised): 2.9 min on 16 vCPUs (AMD EPYC)."]}}